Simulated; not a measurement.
{"formula": "CrThS3", "space_group": "Pnma", "property": "relaxed structure and formation energy", "method": {"name": "r²SCAN", "program": "our DFT code", "known_error": "On compounds other than oxides and halides in our tests, it missed measured formation enthalpies by 0.06 eV per atom and volumes by 1.6% on average. Its competing phases and elements may have used any of our builds. Put on one zero, their energies agreed within 0.13 meV per atom in nine of ten, but about one magnetic run in fifty ended in another state."}, "notes": ["A learned potential took the relaxation's first steps, and DFT finished it. No distortion of lower symmetry was looked for, except any that an order of spins or orbitals brings, so the crystal may be unstable against one.", "The values with spin–orbit coupling rest on a further run, with no atom moved and the spins started along c. All the others leave it out. In our tests on ThN and ThTe, the coupling raised the formation energy by 0.01 eV per atom in our DFT code, but by 0.06 and 0.03 in VASP.", "The hull is built from a list of measured and predicted phases of these elements, in the same method. Most of those were relaxed by a learned potential and then loosely by DFT, which in a few left the potential's cell as it was.", "In our tests the cohesive energies of 22 transition metals missed by 0.4 eV per atom on average, and a compound carries its elements' errors in proportion.", "In our tests the cohesive energies of Th to Cm missed by up to 1 eV per atom.", "A label such as S1 counts that element's sites, in the structure's order.", "Our list of phases has no other structure of this formula, so none was compared.", "Thorium has no stable isotope, so this crystal is radioactive.", "Its gap is called direct or indirect in the zone of the magnetic cell, which is twice as large as the crystal's primitive cell and folds its bands.", "r²SCAN can choose the wrong magnetic order, or give one to a crystal that really has none."], "caution": "Some of these results are doubtful; see the notes after them.", "structure": {"cell": {"a": 7.478, "b": 8.921, "c": 6.239}, "sites": [["Cr", "4a", 0, 0, 0], ["Th", "4c", 0.1166, 0.25, 0.452], ["S", "4c", 0.4599, 0.25, 0.6352], ["S", "8d", 0.1673, 0.5567, 0.6757]], "relaxed_in": "r²SCAN", "before_relaxation": {"source": "a calculated one from the Materials Project", "space_group": "Pnma", "cell": {"a": 7.457, "b": 8.932, "c": 6.264}, "sites": [["Cr", "4a", 0, 0, 0], ["Th", "4c", 0.1172, 0.25, 0.4528], ["S", "4c", 0.461, 0.25, 0.6358], ["S", "8d", 0.1686, 0.557, 0.6755]]}}, "values": {"formation_energy_eV_per_atom": -1.754, "energy_above_hull_meV_per_atom": 0, "cohesive_energy_eV_per_atom": 5.41, "band_gap_eV": 0.62, "gap_is_direct": false, "least_direct_gap_eV": 0.75, "density_g_per_cm3": 6.07, "volume_Å3_per_atom": 20.81, "magnetic_order": "antiferromagnetic", "kind_of_order_is_decided_in_this_method": true, "net_moment_μB_per_formula_unit": 0.0, "formation_energy_with_spin_orbit_eV_per_atom": -1.752, "band_gap_with_spin_orbit_eV": 0.62, "dimensions_of_bonding": 3, "is_polar": false, "nearest_neighbours_Å": {"Cr–S": 2.4, "Th–S": 2.81}, "neighbours": {"Cr": "6 S (2 at 2.40, 2 at 2.43 and 2 at 2.77 Å) [CrS₆ octahedron, uneven bonds, angles 85 to 95°]", "Th": "8 S at 2.81 to 3.09 Å [1 more S at 3.85 Å]", "S1": "2 Cr at 2.40 Å (136° apart) and 2 Th at 2.81 and 2.83 Å", "S2": "2 Cr at 2.43 and 2.77 Å and 3 Th (1 at 2.85, 1 at 2.93 and 1 at 3.09 Å)"}, "shortest_distances_of_other_pairs_Å": {"Cr–Th": 3.64}, "lowest_mixture_of_other_formulas": [{"formula": "ThS2", "space_group": "Fm-3m", "share_of_atoms": 0.6, "formation_energy_eV_per_atom": -2.315, "structure_is_from": "Alexandria"}, {"formula": "Cr5S6", "space_group": "P-31c", "share_of_atoms": 0.367, "formation_energy_eV_per_atom": -0.976, "structure_is_from": "the Materials Project"}, {"formula": "Cr", "share_of_atoms": 0.033}], "energy_above_that_mixture_meV_per_atom": -8}, "notes_on_the_results": {"notes": ["Through its 6 S, Cr shares faces with 2 Th, edges with 4 Th, and corners with 6 Cr (Cr–S–Cr 136 to 139°) and 2 Th. Through its 8 S, Th shares faces with 2 Cr, edges with 4 Cr and 4 Th, and corners with 2 Cr and 6 Th.", "The formation energy is relative to antiferromagnetic bcc Cr, fcc Th and orthorhombic S₈.", "The ThS₂ in the mixture lies 13 meV per atom below a measured form, which is in space group Pnma (COD 7222862).", "The relaxed crystal is itself among the listed phases, one from the Materials Project, and the Materials Project or the COD lists a sample in its space group.", "In its magnetic order, a distortion shifts atoms by up to 0.03 Å, which is averaged out in the structure that is given. Before that averaging, Cr has 6 S (4 at 2.40 to 2.44 and 2 at 2.74 to 2.79 Å).", "Without a U, the gap in r²SCAN of a compound with moments on an open d shell can be several times too narrow."]}, "run_times": {"relaxation_and_ground_state": ["Our DFT code, r²SCAN single point, 4 runs (20 atoms, spin-polarised): from 21 s (24 k-points) to 26 s (48 k-points, light settings) on 4 vCPUs (AMD EPYC), summing to 95 s.", "Our DFT code, r²SCAN single point, 22 runs (spin-polarised): from 9 s (20 atoms, 54 k-points, light settings) to 48 s (40 atoms, 48 k-points) on 16 vCPUs (AMD EPYC), summing to 9.2 min.", "Our DFT code, r²SCAN relaxation, 4 runs (spin-polarised): from 26 s (20 atoms, 48 k-points, 7 steps) to 46 s (40 atoms, 24 k-points, 6 steps) on 16 vCPUs (AMD EPYC), summing to 2.2 min.", "Our DFT code, r²SCAN single point with band energies, 4 runs (40 atoms, spin-polarised): from 49 s (48 k-points, bands at 6 k-points) to 2.2 min (48 k-points, bands at 63 k-points) on 16 vCPUs (AMD EPYC), summing to 6.0 min.", "Our DFT code, r²SCAN+SOC single point with band energies (40 atoms, 16 k-points, bands at 15 k-points): 17 min on 16 vCPUs (AMD EPYC).", "Together these used 9.3 vCPU-hours."]}}